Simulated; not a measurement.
{"formula": "Bi2O2(SeO3)", "space_group": "Aem2", "property": "point defect", "of": {"defect": "Er on Bi's site", "site": ["Bi", "8d", 0.1113, 0.0851, 0.4653]}, "method": {"name": "HSE06 supercell at one k-point, with the atoms held where r²SCAN+rVV10 left them after a search in PBEsol, and corrected for its size, with the 4f electrons of Er held in the core, as many as Er³⁺ has", "program": "VASP 6.6.1, with our DFT code for the band gap and the permittivities, and pydefect 0.10.1 for the correction", "known_error": "This sort of defect wasn't checked systematically, but donors' levels deeper than 0.1 eV were 0.3 eV from measured ones on average, and anion vacancies' 0.5 eV; any level at which the 4f shell of Er gains or loses an electron is missing, and so is any charge that needs one."}, "notes": ["Charges from +4 to −2 were calculated, in a supercell of 96 atoms whose images lie 11.3 Å apart. There, at one mean-value k-point, away from Γ, VASP relaxed 22 defect structures with PBEsol, and then, with r²SCAN+rVV10, the best at each charge that the defect held. A relaxation stops, often at its first step in the second functional, once it is predicted to gain under 4 meV more in the first or 8 meV in the second, and that gain is counted. One that runs out of steps may have up to 50 meV left. The size correction (after Kumagai and Oba) uses a static permittivity taken as 14 to 117 by axis. In our DFT code's perturbation theory with r²SCAN a polar vibration is too near zero in frequency to fix the permittivity, and that vibration is taken as real and very soft. Of three sites it is on the one that is lowest at a charge of 0, by 0.13 and 0.30 eV in PBEsol. Its other charges were started only there, and on another site its levels may differ.", "The 4f electrons of Er are held in the core, so any band edge, level or trapping that they would bring is left out.", "An electron that might trap itself beside it wasn't sought. Only the nearest neighbours are listed, so longer bonds may be left out.", "In such a compound of Bi, HSE06's gap may be too wide as well as too narrow, and the levels' depths err with it.", "The remaining notes are on the crystal's structure and ground state.", "Without spin–orbit coupling, a wide gap in r²SCAN+rVV10 of an oxide of Bi is typically within about 10% of the measured edge of absorption.", "With spin–orbit coupling a gap in r²SCAN+rVV10 is usually too narrow, so it needn't be nearer the real one than the gap without."], "caution": "Some of these results are doubtful; see the notes after them.", "values": {"host_band_gap_eV": 4.06, "stable_charges": null, "transition_levels": [{"charges": "+3/0", "above_valence_band_eV": null, "below_conduction_band_eV": null}]}, "structure": {"cell": {"a": 11.324, "b": 16.244, "c": 5.475}, "sites": [["Bi", "4c", 0.1193, 0.25, 0], ["Bi", "4c", 0.379, 0.25, 0.4682], ["Bi", "8d", 0.1113, 0.0851, 0.4653], ["Se", "8d", 0.3599, 0.0852, 0.9533], ["O", "4a", 0, 0, 0.2499], ["O", "4c", 0.2045, 0.25, 0.3635], ["O", "8d", 0.0109, 0.1625, 0.1958], ["O", "8d", 0.2301, 0.0548, 0.0796], ["O", "8d", 0.3029, 0.1565, 0.7525], ["O", "8d", 0.4221, 0.1452, 0.1732]], "relaxed_in": "r²SCAN+rVV10", "starting_structure": "a measured one from the Crystallography Open Database"}, "ground_state": {"method": "r²SCAN+rVV10", "program": "our DFT code", "energy_above_hull_meV_per_atom": 0, "magnetic_order": "none"}, "notes_on_the_results": {"notes": ["VASP then ran HSE06 on four of the defect's structures and on the perfect cell, with the atoms held. Those are the states that were stable in r²SCAN or might become so, and the hybrid hasn't tested any other charge. The valence-band top is the perfect cell's highest level, moved by r²SCAN's step from its k-point to the true top, and the gap of 4.1 eV is HSE06's by our DFT code. These values leave out spin–orbit coupling, which narrows the ground state's gap by 0.34 eV.", "The study in r²SCAN has these doubts. The closed shell at a charge of +2 came out unstable beside a stable open one, from whose structure it wasn't started. So a lower form or spin of it may have been missed, and its energy and levels aren't settled. The hybrid ran only on its structures, so a level beside a charge of +2 isn't settled here either.", "As the Fermi level rises through the gap, the defect's charge seems to go from +3 to 0. (+3/0) isn't settled, and came out 0.73 eV above the valence-band top and 3.33 eV below the conduction-band bottom. It takes more than one electron at once (negative U), and there the charge +2 lies 0.17 eV higher and +1 lies 0.48 eV higher. No negative state was found to be stable in the gap.", "Counting from the valence-band top, the study from r²SCAN+rVV10's energies, in the same gap, has (+3/0) at 0.61 eV. Not all of that study's levels are settled.", "At a charge of 0, it has 8 O at 2.26 to 2.50 Å, where Bi had 5 O at 2.21 to 2.55 Å. At a charge of +3, with one unpaired electron and 88% of the atoms' spin on two O, it has 8 O at 2.27 to 2.40 Å, where Bi had 5 O at 2.21 to 2.55 Å, and lies 0.5 Å off the site, and one O atom has moved 1.0 Å off its site.", "At a charge of +3, HSE06 leaves a force of 1.4 eV/Å, net of any in the perfect cell, on an atom, so that state might gain up to some tenths of an eV by relaxing.", "The remaining notes are on the crystal's structure and ground state.", "The ground state's band edges weren't searched for again with spin–orbit coupling, so its gap with that may be too wide."]}, "run_times": {"this_property": ["Our DFT code, r²SCAN single point, 2 runs (32 atoms): 33 s (24 k-points) and 1.7 min (96 k-points) on 4 vCPUs (Intel Xeon 6975P-C).", "Our DFT code, r²SCAN single point with band energies, 4 runs (32 atoms): from 38 s (24 k-points, bands at 15 k-points) to 1.9 min (24 k-points, bands at 50 k-points) on 4 vCPUs, summing to 4.9 min.", "Our DFT code, HSE06 single point with band energies (32 atoms, 12 k-points, bands at 3 k-points): 2.4 min on 16 vCPUs (AMD EPYC).", "Our DFT code, r²SCAN DFPT Γ-point phonons, permittivity and Born charges with their ground state (32 atoms, 24 k-points, further k-points of its own for the field's response): 2.2 min on 16 vCPUs (AMD EPYC).", "Our DFT code, r²SCAN DFPT Γ-point phonons with their ground state (32 atoms, 80 k-points): 7.8 min on 16 vCPUs (Intel Xeon).", "pydefect, finite-size charge corrections, 32 runs: 2 to 11 s each on 4 vCPUs (AMD EPYC), summing to 1.7 min.", "Its runs, timed or not, include those on the perfect crystal, and the semilocal search for the defect's structures."]}}